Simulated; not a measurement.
{"fragment": "Al(EtCp)Cl2", "formula": "AlC7H9Cl2", "abbreviations": {"EtCp": "ethylcyclopentadienyl, C7H9"}, "face": "RuAl(100)", "about": "Part of a network of reactions for the thermal atomic layer deposition of RuAl on itself. The slab was cut from the crystal at rev-vdW-DF2's lattice (a = 2.993 Å), and is 8.8 Å thick, with its lowest 57% of atoms held and Al outermost. In rev-vdW-DF2 it had the lowest surface energy of 8 endings of 5 low-index faces that aren't polar, each in its smallest cell, at chemical potentials midway between those of the film's equilibria with its two neighbouring solids. In rev-vdW-DF2's tests of this slab with Cl, CO and an adatom, a finer k-mesh than the energies' moved an energy of adsorption by up to 0.02 eV (0.9%), a wider cell (where the site was the same) by 0.02 eV (0.9%), and more held layers by 0.02 eV (1.2%), where the percentages are of those energies' mean size.", "method": "Plane-wave PAW DFT. rev-vdW-DF2 made the structures and vibrations, from starts that learned potentials proposed, and r²SCAN+rVV10, optB88-vdW and RPBE are single points on those structures. optB88-vdW is close kin to rev-vdW-DF2, so their agreement shows little, and RPBE has no dispersion, so it binds large fragments too weakly. A star marks what is adsorbed. Each fragment is alone in its cell on a clean face, where a film that grows is crowded and rough. Energies are electronic, with no zero-point energy unless they say so. The slab is Al72Ru54, with its lowest 72 atoms held, in a cell of 1.61 nm² by 27.5 Å, with a dipole correction. Its k-mesh is 2×2 shifted for structures and 3×3 for energies, which are extrapolated from a Gaussian smearing of 0.2 eV. Each energy had a search for lower electronic states. rev-vdW-DF2's also tested for a magnet, and the other methods have spin only where it found one. Free molecules and solids were relaxed in rev-vdW-DF2 too, in cells and meshes of their own, and each method has one cutoff for them and the slab. Atoms count as bonded within 1.22 times the sum of their covalent radii plus 0.1 Å, and hollows of different stacking aren't told apart. Wavenumbers are with the slab held still, so by the reduced mass the stretch of a bond to one of its atoms is too low, by up to about half where that atom is much the lighter.", "search": "The learned potential PET-MAD relaxed 112 starts, which were made by docking it at random sites. It then tried 96 changes to the lowest. Another learned potential relaxed 144 more starts. DFT relaxed 4 of the proposed structures.", "known_errors": ["Against 9 binding energies of H, O and small molecules on Ru, Rh and Ir, derived from measurements, the mean absolute error was 0.33 eV (29% of the mean size) in rev-vdW-DF2, 0.49 (43%) in r²SCAN+rVV10, 0.33 (29%) in optB88-vdW and 0.29 (25%) in RPBE. In rev-vdW-DF2, all of them were too strong. RPBE's error is mostly that of NH₃ and two alkanes, which it binds too weakly or not at all. In rev-vdW-DF2, 7 differences between them of over 0.2 eV (0.61 on average) were 25% off, and 100% had the right sign. So rev-vdW-DF2 missed our pass mark (0.2 eV and 25%, with differences under 50% off and 85% right in sign). Trends between faces are barely tested. No measured case had a halogen, a precursor or a large ligand, or was on Mo or a compound.", "In all 26 whole reactions that were checked against tabulated enthalpies (of metal halides, carbonyls and RuO₄), all four methods put the way from the gaseous precursor to the film too far uphill, by a mean 1.6 to 1.9 eV a molecule (47% to 57% of the mean size). Their spread doesn't show this error, and how it's shared among the steps is unknown.", "A random 75 early fragments were searched again, about three times as hard and from another seed. In rev-vdW-DF2 that found a state over 0.1 eV lower (3% of a mean formation energy) in 6 of them, by at most 0.8 eV. The larger ones among them had had about 50 to 65 starts on PET-MAD, where later ones have 112."], "first_starts_that_became_something_else_on_PET-MAD": {"Al(EtCp)Cl* + Cl*": 15, "Al(CH3CH2C(CH)CHCHCH)Cl2*": 1, "Al(cyclo[C(CH2CH3)CHCCHCH])Cl2* + H*": 1}, "adsorption_energy_eV": {"reaction": "Al(EtCp)Cl2(g) → Al(EtCp)Cl2*", "rev-vdW-DF2": -2.49, "r²SCAN+rVV10": -2.31, "optB88-vdW": -2.61, "RPBE": -0.91, "range": "1.70 eV, 82% of their mean size (0.30 eV without RPBE)", "signs": "agree"}, "formation_energy_eV": {"reaction": "Al(solid) + 7 CH4(g) + 2 HCl(g) → Al(EtCp)Cl2* + 10.5 H2(g)", "rev-vdW-DF2": 2.23, "r²SCAN+rVV10": 3.14, "optB88-vdW": 1.87, "RPBE": 5.0, "range": "3.13 eV, 102% of their mean size (1.27 eV without RPBE)", "signs": "agree"}, "desorption": {"about": "Whole, by detailed balance with an ideal gas, assuming that every collision sticks with no barrier, on 15 sites a nm². It may react sooner. The adsorbate's atoms vibrate harmonically on a rigid slab, with imaginary modes and those under 50 cm⁻¹ raised to that, which understates the entropy of what is loosely bound.", "°C": [200, 300, 400], "rev-vdW-DF2_zero_point_change_on_adsorbing_eV": -0.09, "free_energy_of_adsorption_at_10_Pa_eV": {"rev-vdW-DF2": [-1.07, -0.77, -0.47], "r²SCAN+rVV10": [-0.89, -0.59, -0.29], "optB88-vdW": [-1.2, -0.89, -0.59], "RPBE": [0.5, 0.81, 1.11]}, "log10_rate_constant_per_s": {"rev-vdW-DF2": [-7.7, -3.0, 0.2], "r²SCAN+rVV10": [-5.8, -1.5, 1.5], "optB88-vdW": [-9.0, -4.1, -0.7], "RPBE": [9.1, 10.8, 12.0], "range": [18.1, 14.9, 12.7], "range_without_RPBE": [3.2, 2.6, 2.2]}}, "in_rev-vdW-DF2": {"bonded": "Al to 4 Al and 1 Ru; C to 1 Al (×2); Cl to 1 Al (×2)", "bonds_to_the_slab_Å": {"Al1–Ru(s)": [2.57], "Al1–Al(s)": [2.75, 2.77, 2.77, 2.83], "C12–Al(s)": [2.06], "C14–Al(s)": [2.09], "Cl18–Al(s)": [2.41], "Cl19–Al(s)": [2.4]}, "own_bonds_Å": {"C2–C6": 1.52, "C6–C9": 1.5, "C9–C10": 1.37, "C10–C12": 1.49, "C12–C14": 1.57, "Al1–C16": 2.0, "C9–C16": 1.49, "C14–C16": 1.55, "Al1–Cl18": 2.34, "Al1–Cl19": 2.35}, "bader_charge_e": -1.75, "bader_charges_e": {"Al1": 2.02, "C2": 0.02, "C6": 0.05, "C9": -0.06, "C10": -0.16, "C12": -0.55, "C14": -0.6, "C16": -0.62, "Cl18": -0.88, "Cl19": -0.89}, "work_function_eV": {"clean": 3.39, "with_it": 3.77}, "d_band_centre_of_the_bonded_atoms_when_clean_eV": -1.23, "largest_move_of_a_slab_atom_Å": 0.4, "wavenumbers_cm-1": "58 65 76 97 105 123 142 160 176 178 194 205 217 255 282 310 332 381 402 462 547 573 617 720 734 781 806 873 880 902 921 976 985 992 1040 1054 1110 1153 1187 1201 1238 1251 1337 1357 1395 1439 1447 1528 2828 2832 2872 2905 2917 2946 2979 3010 3039", "poses_and_their_eV_above_it_on_the_structures_mesh": [["Al to 4 Al and 1 Ru; C to 1 Al (×2); Cl to 1 Al (×2)", 0.0], ["Al to 4 Al and 1 Ru; C to 1 Al (×2); Cl to 1 Al (×2)", 0.04], ["Al to 4 Al and 1 Ru; Cl to 1 Al (×2)", 0.07], ["Al to 4 Al and 1 Ru; Cl to 1 Al (×2)", 0.1]], "structure_Å": "Al1 0.00 0.00 1.73; C2 -4.93 -0.76 3.59; H3 -5.40 -1.12 2.66; H4 -5.52 0.10 3.95; H5 -5.02 -1.56 4.34; C6 -3.48 -0.36 3.37; H7 -3.04 0.04 4.30; H8 -3.44 0.50 2.66; C9 -2.57 -1.44 2.87; C10 -2.91 -2.73 2.53; H11 -3.92 -3.14 2.66; C12 -1.75 -3.57 2.15; H13 -1.64 -4.44 2.83; C14 -0.53 -2.58 2.21; H15 0.30 -2.98 2.80; C16 -1.09 -1.27 2.83; H17 -0.74 -1.04 3.86; Cl18 2.17 -0.26 2.56; Cl19 -0.11 2.21 2.51; Ru(s) 0.13 -0.02 -0.84; Al(s) 0.08 -2.32 0.23; Al(s) 0.11 2.26 0.13; Al(s) -2.13 -0.05 -0.02; Al(s) 2.37 -0.04 0.17; Al(s) -1.98 -4.23 0.21"}, "run_times": ["a search for a fragment's poses with the learned potential PET-MAD (145 atoms): 1,087 s on 16 vCPUs (AMD EPYC).", "relaxations with a learned potential, and not DFT (145 atoms): 23 s on one shared H100.", "rev-vdW-DF2 relaxation of a slab, 5 runs (126 to 145 atoms): 84 to 741 s each on 16 vCPUs (AMD EPYC).", "rev-vdW-DF2 single point on a slab, with a search for lower electronic states, 3 runs (126 to 145 atoms): 52 to 442 s each on 16 vCPUs (AMD EPYC).", "r²SCAN+rVV10 single point on a slab, with a search for lower electronic states, 2 runs (126 to 145 atoms): 325 to 371 s each on 16 vCPUs (AMD EPYC).", "optB88-vdW single point on a slab, with a search for lower electronic states, 2 runs (126 to 145 atoms): 91 to 126 s each on 16 vCPUs (AMD EPYC).", "RPBE single point on a slab, with a search for lower electronic states, 2 runs (126 to 145 atoms): 63 to 106 s each on 16 vCPUs (AMD EPYC, Intel Xeon).", "rev-vdW-DF2 force constants of an adsorbate by finite differences in the DFT code, 4 runs (145 atoms): 713 to 1,200 s each on 16 vCPUs (AMD EPYC)."]}